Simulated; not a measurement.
{"material": "amorphous Sn₇₄Ga₁₈Zn₈ oxide", "family": "amorphous oxide semiconductors", "design": {"base": "Sn", "second": "Zn", "second_percent": 8, "third": "Ga", "third_percent": 18, "fourth": null, "fourth_percent": 0}, "nominal_atomic_percent": {"Ga": 6.36, "O": 64.66, "Sn": 26.15, "Zn": 2.83}, "method": "One cell of this glass, which learned potentials quenched from the melt and DFT then relaxed. One cell's values scatter about the glass's. Springs kept the hot anions from pairing. So fast a quench leaves more disorder than a real glass has, and the composition may really crystallise or unmix. VASP then calculated the cells in r²SCAN+rVV10 at one k-point, without spin. A cell counts as relaxed if no force is over 0.15 eV/Å. A learned potential proposes how the ions follow a strain or a field, and directions in which it slides are pinned. That can leave one cell's modulus a fifth too high. The moduli are Voigt's averages, an upper bound. Neighbours are counted within 1.32 times the cation's usual distance to its three nearest anions, and their means are over the cations. The mean bond length averages each kind of bond's median. The formation energy is from the elements' crystals and molecules, whose runs had their own cutoff and k-meshes, with no correction. The electrons' responses are plain r²SCAN's. ε∞ is from our DFT code, by perturbation theory on a 3×3×3 mesh, with the cells as VASP had relaxed them. The ions' part of κ is VASP's, with Born charges from a finite field at one k-point. The spectrum is VASP's, of independent electrons on a 3×3×3 mesh, with the empty bands raised by HSE06's shift. Tauc's line is fitted where α is 30,000 to 200,000 per cm, and no gap is given where it ends well below the cells' lowest transitions. The index is at 633 nm, from our DFT code's ε∞, with that spectrum's dispersion.", "check_against_measurements": {"summary": "Against measurements on dense films and bulk glasses of oxides and oxynitrides, this method's mean error, and its root-mean-square error in a change, were: density 1% low and 5% (45 cases); Young's modulus 18% low and 21% (29 cases); index 1% high and 3% (34 cases); dielectric constant κ 3% low and 37% (76 cases); Tauc gap 13% low and 23% (31 cases, and 1 with no value). Over amorphous materials of all sorts, they were 1% high and 2% for 50 bond lengths, and 1% high and 13% for 53 coordination numbers. No formation energy or thermal conductivity was compared. Those cases had ε∞ from VASP's finite field at one k-point, so the index and κ with our DFT code's ε∞ haven't been compared with measurements.", "properties": {"density": {"bar": "met", "least_change_taken_as_resolved": "12%"}, "Young's modulus": {"bar": "missed, with an error in a change of 21% (23% among films), against a bar of 11% and 64% for predicting no change", "least_change_taken_as_resolved": "26%"}, "refractive index": {"bar": "missed, with an error in a change of 4.1% among films, against a bar of 3.5% and 19% for predicting no change", "least_change_taken_as_resolved": "7%"}, "dielectric constant κ": {"bar": "missed, with an error in a change of 37% (45% among films), against a bar of 15% and 90% for predicting no change", "least_change_taken_as_resolved": "57%"}, "mean bond length": {"bar": "missed, with an error in a change of 2.7% among films, against a bar of 2% and 22% for predicting no change", "least_change_taken_as_resolved": "4%"}, "mean coordination number": {"bar": "missed, with an error in a change of 13% (15% among films), against a bar of 10% and 69% for predicting no change", "least_change_taken_as_resolved": "17%"}}}, "atoms_in_the_cell": {"Ga": 8, "O": 66, "Sn": 26, "Zn": 2}, "density_g_per_cm3": 6.385, "youngs_modulus_gpa": 120.379, "mean_coordination": 5.639, "mean_bond_length_angstrom": 2.041, "formation_energy_ev_per_atom": -1.778, "static_dielectric_constant": 14.595, "refractive_index": 2.119, "bulk_modulus_gpa": 106.043, "shear_modulus_gpa": 45.918, "electronic_dielectric_constant": 4.273, "hse06_gap_between_levels_at_gamma_ev": 2.421, "failures": [], "structure_from_the_learned_potential": {"cubic_cell_side_angstrom": 10.79, "positions_angstrom": {"Ga": [[6.326, 2.62, 5.828], [5.555, 5.603, 3.912], [0.031, 4.29, 3.491], [8.234, 5.067, 5.614], [1.158, 1.286, 4.638], [10.652, 3.263, 6.868], [6.84, 0.016, 7.933], [9.753, 1.774, 1.755]], "O": [[5.699, 6.982, 2.632], [6.815, 8.633, 4.612], [5.68, 4.504, 2.389], [9.692, 3.229, 0.371], [3.344, 8.058, 9.37], [2.476, 0.109, 3.759], [1.202, 4.019, 1.932], [9.644, 0.68, 0.174], [0.217, 6.325, 7.666], [3.771, 2.527, 2.887], [1.01, 10.527, 5.822], [5.226, 7.33, 7.761], [4.125, 4.022, 0.18], [7.847, 6.677, 8.521], [4.808, 3.676, 5.919], [1.598, 8.458, 3.209], [0.805, 6.033, 3.917], [5.887, 4.778, 9.061], [8.408, 8.244, 2.197], [3.341, 6.41, 1.412], [2.911, 1.751, 5.72], [6.858, 2.006, 4.221], [8.515, 0.575, 8.252], [4.133, 2.632, 8.614], [10.09, 8.166, 4.52], [8.421, 0.543, 2.509], [8.432, 8.766, 9.918], [1.565, 3.731, 7.151], [0.79, 8.18, 9.484], [6.961, 9.095, 7.166], [6.769, 10.042, 1.031], [3.961, 8.087, 4.473], [9.601, 5.458, 2.316], [2.973, 9.271, 0.923], [0.333, 1.033, 2.798], [7.192, 4.054, 6.737], [9.826, 8.89, 7.31], [2.831, 0.16, 8.744], [8.727, 10.624, 5.572], [0.14, 1.491, 8.241], [3.369, 5.496, 7.697], [7.199, 5.118, 0.419], [0.693, 6.714, 1.138], [5.324, 10.395, 3.156], [4.939, 1.232, 0.376], [1.806, 7.714, 6.189], [2.337, 0.888, 0.764], [7.439, 2.761, 9.434], [10.049, 4.576, 5.499], [10.675, 9.257, 1.451], [1.299, 3.17, 4.365], [1.831, 5.699, 9.778], [5.827, 1.208, 6.971], [5.687, 7.543, 0.057], [9.308, 3.061, 3.09], [5.868, 6.325, 5.604], [3.971, 9.877, 6.36], [6.966, 2.582, 1.249], [8.778, 6.726, 6.11], [10.265, 1.837, 5.689], [7.413, 5.002, 4.027], [5.642, 10.045, 9.2], [3.681, 5.314, 4.177], [9.652, 5.817, 10.092], [9.512, 3.732, 8.327], [1.538, 3.214, 10.337]], "Sn": [[0.066, 6.609, 5.702], [2.567, 3.969, 8.807], [2.709, 2.809, 1.248], [5.311, 5.283, 7.212], [9.765, 7.535, 8.908], [8.776, 9.79, 0.888], [7.812, 4.273, 2.189], [10.181, 0.123, 6.987], [3.799, 0.961, 7.262], [8.483, 8.675, 5.699], [1.549, 10.308, 2.08], [5.611, 2.887, 10.196], [2.1, 7.134, 8.11], [5.218, 5.829, 0.933], [2.239, 7.519, 0.164], [3.82, 10.524, 10.36], [6.401, 8.776, 2.61], [7.999, 4.809, 9.325], [10.365, 7.481, 2.623], [3.257, 3.432, 4.603], [2.446, 9.304, 4.998], [5.295, 8.325, 5.962], [0.285, 4.831, 0.318], [6.332, 1.044, 2.302], [9.402, 1.996, 9.46], [6.48, 8.119, 9.17]], "Zn": [[2.761, 6.768, 3.297], [8.75, 1.365, 4.351]]}}, "structure_relaxed_by_dft": {"cubic_cell_side_angstrom": 10.79, "positions_angstrom": {"Ga": [[6.332, 2.628, 5.837], [5.555, 5.6, 3.914], [0.027, 4.29, 3.5], [8.236, 5.074, 5.621], [1.158, 1.283, 4.639], [10.667, 3.273, 6.863], [6.851, 0.018, 7.936], [9.752, 1.772, 1.752]], "O": [[5.696, 6.978, 2.627], [6.817, 8.636, 4.609], [5.68, 4.497, 2.382], [9.694, 3.232, 0.373], [3.347, 8.088, 9.378], [2.489, 0.113, 3.755], [1.202, 4.011, 1.931], [9.633, 0.676, 0.167], [0.227, 6.326, 7.666], [3.79, 2.522, 2.878], [1.019, 10.519, 5.831], [5.211, 7.336, 7.763], [4.121, 4.018, 0.173], [7.846, 6.674, 8.517], [4.808, 3.685, 5.926], [1.59, 8.467, 3.215], [0.808, 6.041, 3.916], [5.888, 4.778, 9.063], [8.397, 8.238, 2.195], [3.345, 6.403, 1.408], [2.921, 1.744, 5.719], [6.851, 2.015, 4.216], [8.53, 0.579, 8.251], [4.139, 2.633, 8.614], [10.085, 8.171, 4.516], [8.404, 0.539, 2.503], [8.427, 8.772, 9.924], [1.588, 3.733, 7.142], [0.79, 8.193, 9.486], [6.97, 9.092, 7.169], [6.744, 10.045, 1.03], [3.966, 8.078, 4.478], [9.603, 5.456, 2.304], [2.98, 9.264, 0.942], [0.323, 1.021, 2.808], [7.198, 4.059, 6.754], [9.834, 8.892, 7.314], [2.824, 0.169, 8.748], [8.733, 10.626, 5.575], [0.157, 1.493, 8.246], [3.369, 5.509, 7.706], [7.209, 5.118, 0.416], [0.689, 6.723, 1.141], [5.312, 10.391, 3.171], [4.913, 1.231, 0.365], [1.807, 7.729, 6.194], [2.318, 0.877, 0.764], [7.445, 2.75, 9.435], [10.059, 4.581, 5.491], [10.663, 9.264, 1.452], [1.309, 3.169, 4.361], [1.837, 5.701, 9.792], [5.832, 1.21, 6.974], [5.687, 7.541, 0.052], [9.305, 3.055, 3.097], [5.876, 6.329, 5.61], [3.981, 9.878, 6.365], [6.956, 2.577, 1.244], [8.786, 6.735, 6.118], [10.266, 1.838, 5.688], [7.421, 5.005, 4.024], [5.64, 10.049, 9.205], [3.678, 5.305, 4.176], [9.659, 5.814, 10.081], [9.509, 3.731, 8.316], [1.525, 3.208, 10.325]], "Sn": [[0.071, 6.62, 5.701], [2.573, 3.973, 8.811], [2.707, 2.798, 1.24], [5.308, 5.289, 7.217], [9.765, 7.541, 8.911], [8.759, 9.797, 0.895], [7.814, 4.268, 2.188], [10.193, 0.124, 6.99], [3.806, 0.961, 7.267], [8.485, 8.68, 5.699], [1.543, 10.306, 2.085], [5.614, 2.88, 10.195], [2.105, 7.145, 8.117], [5.222, 5.826, 0.93], [2.24, 7.52, 0.169], [3.82, 10.493, 10.353], [6.39, 8.777, 2.61], [8.001, 4.806, 9.318], [10.356, 7.488, 2.619], [3.267, 3.42, 4.602], [2.458, 9.307, 4.996], [5.301, 8.329, 5.964], [0.284, 4.84, 0.327], [6.3, 1.056, 2.316], [9.414, 1.998, 9.46], [6.481, 8.118, 9.163]], "Zn": [[2.753, 6.762, 3.294], [8.749, 1.361, 4.348]]}}, "run_times": ["r²SCAN response to a field in our DFT code, 4 runs (99 to 102 atoms): 25 to 30 s each on one H100."]}